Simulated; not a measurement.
{"formula": "Rb3TcH8", "space_group": "I-42m", "property": "electric field gradients and quadrupole couplings", "method": {"name": "r²SCAN", "program": "dft", "known_error": "In our tests on 74 crystals, 83 quadrupole couplings of various elements lay typically 10% from the measured ones, and within 25% four times in five, though small ones can be far off."}, "notes": ["The gradients are for atoms at rest. Vzz is the tensor's principal value of largest size. A coupling is the size of eQVzz/h, for the isotope's tabulated quadrupole moment Q (Stone, IAEA, INDC(NDS)-0833, 2021). A site's number counts its element's sites in the structure's order.", "Our tests had no ²H.", "The remaining notes are on the crystal's structure and ground state.", "The gap in r²SCAN is typically 20 to 30% too narrow, by our tests."], "values": {"sites": {"Rb1": {"Vzz_1e21_V_per_m2": -4.17, "asymmetry": 0.0, "Vzz_axis": "along c", "isotope": "87Rb", "quadrupole_coupling_size_MHz": 13.4, "highest_NQR_line_MHz": 6.72}, "Rb2": {"Vzz_1e21_V_per_m2": 3.55, "asymmetry": 0.0, "Vzz_axis": "along c", "isotope": "87Rb", "quadrupole_coupling_size_MHz": 11.5, "highest_NQR_line_MHz": 5.73}, "Tc": {"Vzz_1e21_V_per_m2": 9.69, "asymmetry": 0.0, "isotope": "99Tc", "quadrupole_coupling_size_MHz": 30.2, "highest_NQR_line_MHz": 5.04}, "H1": {"Vzz_1e21_V_per_m2": 1.17, "asymmetry": 0.06, "isotope": "2H", "quadrupole_coupling_size_MHz": 0.081, "highest_NQR_line_MHz": 0.062}, "H2": {"Vzz_1e21_V_per_m2": 1.03, "asymmetry": 0.1, "isotope": "2H", "quadrupole_coupling_size_MHz": 0.071, "highest_NQR_line_MHz": 0.055}}}, "structure": {"cell": {"a": 6.54, "c": 8.301}, "sites": [["Rb", "2a", 0, 0, 0], ["Rb", "4d", 0, 0.5, 0.25], ["Tc", "2b", 0, 0, 0.5], ["H", "8i", 0.1033, 0.1033, 0.3334], ["H", "8i", 0.1819, 0.1819, 0.5501]], "relaxed_in": "r²SCAN", "starting_structure": "a calculated one from the Alexandria database"}, "ground_state": {"method": "r²SCAN", "program": "dft", "energy_above_hull_meV_per_atom": 0, "magnetic_order": "none"}, "run_times": {"this_property": ["r²SCAN single point with electric field gradients (12 atoms, 192 k-points): 11 s on 4 vCPUs (Intel Xeon)."]}}